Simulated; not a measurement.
{"formula": "EuZn2P2", "space_group": "P-3m1", "property": "relaxed structure and ground state", "method": {"name": "vdW-DF-cx", "program": "VASP 6.6.1", "in_general": "The crystal is relaxed with density functional theory in VASP, a plane-wave PAW code, using vdW-DF-cx, a nonlocal van der Waals functional, with spin. DFT starts from a learned potential's guess (PET-MAD or PET-OMat) where that lies near the starting structure, and from the starting structure too where the guess goes far. A few collinear magnetic orders are tried wherever a moment survives, and the relaxation keeps the starting symmetry unless such an order lowers it. All this is at 0 K, for perfectly ordered crystals, without zero-point energy, spin–orbit coupling or a Hubbard U. VASP gives the energies, forces and stresses, and our own optimiser moves the atoms and the cell, with the stress corrected for the finite cutoff."}, "caution": "Some of these results are doubtful; see the notes after them.", "values": {"volume_Å3_per_atom": 19.08, "density_g_per_cm3": 6.0, "formation_energy_eV_per_atom": -0.767, "band_gap_eV": 0.0, "magnetic_order": "ferromagnetic", "net_spin_moment_μB_per_formula_unit": 6.99, "largest_atomic_spin_moment_μB": 6.69}, "structure": {"cell": {"a": 4.039, "c": 6.753}, "sites": [["Eu", "1a", 0, 0, 0], ["Zn", "2d", "1/3", "2/3", 0.3641], ["P", "2d", "1/3", "2/3", 0.7352]], "relaxed_in": "vdW-DF-cx", "starting_structure": "a calculated one from the Materials Project", "before_relaxation": {"space_group": "P-3m1", "cell": {"a": 4.064, "c": 6.911}, "sites": [["Eu", "1a", 0, 0, 0], ["Zn", "2d", "1/3", "2/3", 0.3659], ["P", "2d", "1/3", "2/3", 0.7298]]}}, "notes_on_the_results": {"notes": ["Relaxed EuZn₂P₂: space group P-3m1, 5 atoms in the primitive cell, 19.08 Å³ per atom, 6.00 g/cm³", "Neighbours: Eu has 6 P at 2.94 Å and 6 Zn at 3.39 Å [EuP₆ octahedron, angles 87 to 93°]. Zn has 4 P (3 at 2.43 and 1 at 2.51 Å), 3 Zn at 2.97 Å and 3 Eu at 3.39 Å [ZnP₄ tetrahedron, angles 106 to 113°]. P has 4 Zn (3 at 2.43 and 1 at 2.51 Å) and 3 Eu at 2.94 Å.", "Formation energy: −0.767 eV per atom, from bcc Eu (space group Im-3m, antiferromagnetic in vdW-DF-cx), hcp Zn (space group P6_3/mmc) and black P (space group Cmce; measured enthalpies usually start from red P or else from white P, which lies higher).", "Magnetism: ferromagnetic, with a net moment of 6.99 μB per formula unit (μ₀M = 0.854 T). The moments within atomic spheres, whose radii are about 0.4 of each atom's shortest bond and so grow with it, are Eu 6.69 μB.", "This is the lowest state found from seven collinear starts. On the structure relaxed from parallel spins, rougher runs with fewer k-points give the states these energies in meV per Eu, by the share of Eu–Eu pairs that are opposed: parallel, 0; none at 4.04 Å, all at 6.75 Å and none at 7.00 Å, +8.9; 1/3 at 4.04 Å, none at 6.75 Å and 2/3 at 7.00 Å, +25; 2/3 at 4.04 Å, all at 6.75 Å and 2/3 at 7.00 Å, +34. With the full k-points, and relaxed only where that promised a gain, the best other state lies 8.2 meV per Eu higher. The list leaves out further states, from +35 up.", "Band gap (vdW-DF-cx): none, as the valence and conduction bands overlap, by at least 0.43 eV. The density of states at the Fermi level, averaged over about 0.1 eV, is 0.23 per eV per atom. Its spin polarisation is 91%, in favour of the majority spin. It is on the verge of being a half-metal, and isn't counted as one: the minority spin has a gap of 0.81 eV, with the Fermi level within 0.05 eV of its upper edge. But vdW-DF-cx puts europium's filled 4f states too high, which often closes a gap, and makes what is said of the two spins unreliable. The electrons here nearly fill whole bands, so the real crystal may well be a semiconductor."], "on_the_method": {"caveats": ["The density of states at the Fermi level, averaged over about 0.1 eV, is 0.23 per eV per atom. Its spin polarisation is 91%, in favour of the majority spin. It is on the verge of being a half-metal, and isn't counted as one: the minority spin has a gap of 0.81 eV, with the Fermi level within 0.05 eV of its upper edge. But vdW-DF-cx puts europium's filled 4f states too high, which often closes a gap, and makes what is said of the two spins unreliable."]}}, "run_times": {"this_calculation": ["VASP, vdW-DF-cx single point, 7 runs (spin-polarised): from 45 s (5 atoms, 75 k-points, light settings) to 3.0 min (10 atoms, 288 k-points) on 16 vCPUs, summing to 14 min.", "VASP, vdW-DF-cx single point, 3 runs (20 atoms, 72 k-points, spin-polarised, light settings): 5.1 to 6.2 min each on 32 vCPUs, summing to 17 min.", "The learned potential PET-OMat, finite-difference Hessian to precondition DFT's relaxation (5 atoms): 11 s on 4 vCPUs (AMD EPYC).", "VASP, vdW-DF-cx relaxation (5 atoms, 243 k-points, spin-polarised, 10 steps): 9.6 min on 16 vCPUs (AMD EPYC).", "VASP, vdW-DF-cx single point with band energies (5 atoms, 576 k-points, bands at 630 k-points, spin-polarised): 6.0 min on 16 vCPUs (Intel Xeon).", "Together these used 17 vCPU-hours."]}}